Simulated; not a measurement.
{"formula": "C8H14Cl5InN6O3", "space_group": "P-1", "property": "orbital make-up of the electronic states", "method": {"name": "r²SCAN+rVV10, with Löwdin's projections of the states", "program": "our DFT code", "known_error": "In our tests on 61 crystals, our DFT code and VASP agreed within 0.05 eV on a centre and 1 point on a share nine times in ten, but another choice of orbitals often changes a share by 10 to 60% of itself, and typically moves a centre by 0.1 eV, or by 0.3 for an early metal's d and 0.7 for a metal's p."}, "notes": ["Our DFT code projects the states on free atoms' orbitals, made orthogonal by Löwdin's method, and our own script averages over energy, so counts and shares are approximate.", "A shell's centre is the mean energy of the middle 80% of its filled states, over all its element's atoms, and its marks are the means around their 10% and 90% points. Its count includes its share of the bonds, so a formally empty shell has one too.", "Energies are from the valence-band top, and states are counted down to −12 eV, or −17 for In 5s. A shell may have gaps between its marks, so its centre is a mean and needn't be a level. Weight in a distant band can pull a mark far out, and the centre too.", "The shares of the highest filled and the lowest empty state are means over any states that are degenerate with them. Those within 0.3 eV can differ, since a flatter band nearby can outweigh that state.", "The rest of the states lies in shells that aren't named, such as most elements' outer s, or in no orbital, as between the atoms.", "These states are calculated without spin–orbit coupling, which would split In 5p.", "The remaining notes are on the crystal's structure and ground state.", "In a crystal of molecules, the gap in r²SCAN+rVV10 was typically 35 to 45% narrower than by G₀W₀ in our tests."], "caution": "Some of these results are doubtful; see the notes after them.", "structure": {"cell": {"a": 6.822, "b": 10.424, "c": 12.39, "alpha": 104.35, "beta": 97.89, "gamma": 98.3}, "sites": [["In", "2i", 0.0467, 0.423, 0.264], ["C", "2i", 0.0351, 0.0269, 0.6301], ["C", "2i", 0.0609, 0.8619, 0.1117], ["C", "2i", 0.3341, 0.1799, 0.6341], ["C", "2i", 0.3537, 0.9511, 0.6236], ["C", "2i", 0.3595, 0.0156, 0.1153], ["C", "2i", 0.3789, 0.7864, 0.1033], ["C", "2i", 0.4483, 0.0831, 0.6286], ["C", "2i", 0.4729, 0.9184, 0.1079], ["O", "2i", 0.1192, 0.1617, 0.8865], ["O", "2i", 0.1451, 0.9978, 0.3682], ["O", "2i", 0.24, 0.5782, 0.6501], ["N", "2i", 0.1345, 0.1526, 0.6349], ["N", "2i", 0.1517, 0.9288, 0.6209], ["N", "2i", 0.1602, 0.9878, 0.1162], ["N", "2i", 0.1789, 0.7647, 0.1066], ["N", "2i", 0.4517, 0.8512, 0.6227], ["N", "2i", 0.4794, 0.6873, 0.0995], ["H", "2i", 0.0478, 0.2261, 0.6395], ["H", "2i", 0.0758, 0.0625, 0.1269], ["H", "2i", 0.0743, 0.835, 0.6163], ["H", "2i", 0.1014, 0.6709, 0.1028], ["H", "2i", 0.2272, 0.5071, 0.5793], ["H", "2i", 0.359, 0.5717, 0.7014], ["H", "2i", 0.3793, 0.757, 0.6176], ["H", "2i", 0.3978, 0.2829, 0.6387], ["H", "2i", 0.3677, 0.0603, 0.8919], ["H", "2i", 0.3713, 0.2952, 0.9038], ["H", "2i", 0.4131, 0.5933, 0.0989], ["H", "2i", 0.4215, 0.1195, 0.1215], ["H", "2i", 0.392, 0.8947, 0.3701], ["H", "2i", 0.3986, 0.1335, 0.3795], ["Cl", "2i", 0.1372, 0.4844, 0.8772], ["Cl", "2i", 0.1405, 0.8081, 0.8389], ["Cl", "2i", 0.1876, 0.6569, 0.3827], ["Cl", "2i", 0.1937, 0.3398, 0.4276], ["Cl", "2i", 0.3503, 0.3971, 0.1734]], "relaxed_in": "r²SCAN+rVV10", "starting_structure": "a measured one from the Crystallography Open Database"}, "values": {"filled_shells": {"In 5s": {"electrons_per_atom": 0.8, "centre_eV": -6.38, "lower_mark_eV": -14.2, "upper_mark_eV": -4.0}, "In 5p": {"electrons_per_atom": 0.8, "centre_eV": -2.74, "lower_mark_eV": -4.5, "upper_mark_eV": -1.9}, "C 2p": {"electrons_per_atom": 2.3, "centre_eV": -5.64, "lower_mark_eV": -9.3, "upper_mark_eV": -1.6}, "O 2p": {"electrons_per_atom": 4.7, "centre_eV": -3.74, "lower_mark_eV": -7.6, "upper_mark_eV": -1.1}, "N 2p": {"electrons_per_atom": 3.6, "centre_eV": -5.86, "lower_mark_eV": -10.0, "upper_mark_eV": -1.1}, "H 1s": {"electrons_per_atom": 0.5, "centre_eV": -6.98, "lower_mark_eV": -9.6, "upper_mark_eV": -4.3}, "Cl 3p": {"electrons_per_atom": 5.5, "centre_eV": -1.38, "lower_mark_eV": -3.0, "upper_mark_eV": -0.7}}, "shares_within_0.3_eV_of_the_valence_band_top_percent": {"C 2p": 44, "N 2p": 33, "O 2p": 12, "Cl 3p": 10, "the rest": 1}, "shares_within_0.3_eV_of_the_conduction_band_bottom_percent": {"C 2p": 66, "N 2p": 27, "O 2p": 1, "Cl 3p": 1, "In 5s": 1, "the rest": 5}, "shares_of_the_highest_filled_state_percent": {"C 2p": 47, "N 2p": 31, "O 2p": 13, "Cl 3p": 8, "the rest": 1}, "shares_of_the_lowest_empty_state_percent": {"C 2p": 66, "N 2p": 25, "In 5s": 1, "Cl 3p": 1, "O 2p": 1, "the rest": 5}}, "ground_state": {"method": "r²SCAN+rVV10", "program": "our DFT code", "energy_above_hull_meV_per_atom": 85, "magnetic_order": "none"}, "notes_on_the_results": {"notes": ["What a shell has below the lowest energy that is counted, as in the 2s bands of N, O and F, is left out, so its count can be short. That limit may run through a band here, so the marks and centres of N 2p may depend on it."]}, "run_times": {"this_property": ["Our DFT code, r²SCAN+rVV10 single point with density of states (74 atoms, 36 k-points, 270-point k-mesh for the density of states): 5.5 min on 16 vCPUs (Intel Xeon)."]}}